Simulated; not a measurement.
{"formula": "Ag8GeTe6", "space_group": "P1", "property": "Bader charges", "method": {"name": "r²SCAN+rVV10, with Bader's analysis of the density", "program": "our DFT code", "known_error": "In our tests on over 100 crystals, our DFT code's and VASP's mean charges of an element differed by 0.01 e in the median, and by about 0.3 e at most, in perchlorates, where our DFT code's match a calculation with all the electrons."}, "notes": ["A Bader charge is not an oxidation state: in a salt it's usually smaller, and in an alloy it also counts how the atoms share the space.", "Our own script averages the atoms' charges, and gives any maximum of the density on a bond between two like atoms of a non-metal or metalloid to those atoms.", "The values leave out spin–orbit coupling.", "The remaining notes are on the crystal's structure and ground state.", "r²SCAN+rVV10 puts Cu's and Ag's filled d levels too high, so such a compound's gap is typically 0.6 to 1.1 eV too narrow, and can close.", "With spin–orbit coupling a gap in r²SCAN+rVV10 is usually too narrow, so it needn't be nearer the real one than the gap without."], "caution": "The crystal's structure or ground state is in some doubt; see the notes after the results.", "values": {"mean_charges_e": {"Ag": 0.17, "Ge": 0.47, "Te": -0.3}, "mean_basin_volumes_Å3": {"Ag": 21.3, "Ge": 18.8, "Te": 33.5}}, "structure": {"cell": {"a": 8.202, "b": 8.129, "c": 8.163, "alpha": 91.83, "beta": 118.54, "gamma": 119.48}, "sites": [["Ag", "1a", 0, 0, 0], ["Ag", "1a", -0.0357, 0.6981, 0.7384], ["Ag", "1a", 0.2261, 0.5934, 0.356], ["Ag", "1a", 0.3364, 0.9517, 0.2493], ["Ag", "1a", 0.4079, 0.1796, 0.9975], ["Ag", "1a", 0.5134, 0.5802, 1.0323], ["Ag", "1a", 0.5827, 0.29, 0.6225], ["Ag", "1a", 0.872, 0.2643, 0.9983], ["Ge", "1a", 0.9265, 0.1387, 0.5143], ["Te", "1a", 0.1606, 0.5218, 0.6594], ["Te", "1a", 0.1583, 0.9923, 0.592], ["Te", "1a", 0.3946, 0.3833, 0.2765], ["Te", "1a", 0.6356, 0.9865, 0.1344], ["Te", "1a", 0.6614, 0.9722, 0.6339], ["Te", "1a", 0.8688, 0.6071, 1.0228]], "relaxed_in": "r²SCAN+rVV10", "starting_structure": "a calculated one from the Alexandria database"}, "ground_state": {"method": "r²SCAN+rVV10", "program": "our DFT code", "energy_above_hull_meV_per_atom": 14, "magnetic_order": "none"}, "notes_on_the_results": {"notes": ["The remaining notes are on the crystal's structure and ground state.", "The crystal's relaxation moved far from the starting structure.", "The crystal lies 14 meV per atom above another structure of this formula, one built by analogy with a form of Ag₈GeS₆, in space group Pna2_1."]}, "run_times": {"this_property": ["Our DFT code, r²SCAN+rVV10 single point with Bader charges (15 atoms, 120 k-points): 55 s on 16 vCPUs (AMD EPYC)."]}}